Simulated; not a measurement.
{"material": "amorphous Hf₄₀Zr₃₆Al₂₄ oxide", "family": "amorphous high-κ oxides", "design": {"base": "Al", "second": "Zr", "second_percent": 36, "third": "Hf", "third_percent": 40, "fourth": null, "fourth_percent": 0, "nitrogen": 0}, "nominal_atomic_percent": {"Al": 8.33, "Hf": 13.89, "O": 65.28, "Zr": 12.5}, "method": "One cell of this glass, which learned potentials quenched from the melt and DFT then relaxed. One cell's values scatter about the glass's. Springs kept the hot anions from pairing. So fast a quench leaves more disorder than a real glass has, and the composition may really crystallise or unmix. VASP then calculated the cells in r²SCAN+rVV10 at one k-point, without spin. A cell counts as relaxed if no force is over 0.15 eV/Å. A learned potential proposes how the ions follow a strain or a field, and directions in which it slides are pinned. That can leave one cell's modulus a fifth too high. The moduli are Voigt's averages, an upper bound. Neighbours are counted within 1.32 times the cation's usual distance to its three nearest anions, and their means are over the cations. The mean bond length averages each kind of bond's median. The formation energy is from the elements' crystals and molecules, whose runs had their own cutoff and k-meshes, with no correction. The electrons' responses are plain r²SCAN's. The spectrum is of independent electrons on a finer mesh, with the empty bands raised by HSE06's shift. Tauc's line is fitted where α is 30,000 to 200,000 per cm, and no gap is given where it ends well below the cells' lowest transitions. The index is at 633 nm, from ε∞ in a finite field, with that spectrum's dispersion.", "check_against_measurements": {"summary": "Against measurements on dense films and bulk glasses of oxides and oxynitrides, this method's mean error, and its root-mean-square error in a change, were: density 1% low and 5% (45 cases); Young's modulus 18% low and 21% (29 cases); index 1% high and 3% (34 cases); dielectric constant κ 3% low and 37% (76 cases); Tauc gap 13% low and 23% (31 cases, and 1 with no value). Over amorphous materials of all sorts, they were 1% high and 2% for 50 bond lengths, and 1% high and 13% for 53 coordination numbers. No formation energy or thermal conductivity was compared.", "properties": {"density": {"bar": "met", "least_change_taken_as_resolved": "12%"}, "Young's modulus": {"bar": "missed, with an error in a change of 21% (23% among films), against a bar of 11% and 64% for predicting no change", "least_change_taken_as_resolved": "26%"}, "refractive index": {"bar": "missed, with an error in a change of 4.1% among films, against a bar of 3.5% and 19% for predicting no change", "least_change_taken_as_resolved": "7%"}, "dielectric constant κ": {"bar": "missed, with an error in a change of 37% (45% among films), against a bar of 15% and 90% for predicting no change", "least_change_taken_as_resolved": "57%"}, "Tauc gap": {"bar": "missed, with an error in a change of 23%, against a bar of 9% and 39% for predicting no change", "least_change_taken_as_resolved": "26%"}, "mean bond length": {"bar": "missed, with an error in a change of 2.7% among films, against a bar of 2% and 22% for predicting no change", "least_change_taken_as_resolved": "4%"}, "mean coordination number": {"bar": "missed, with an error in a change of 13% (15% among films), against a bar of 10% and 69% for predicting no change", "least_change_taken_as_resolved": "17%"}}}, "known_limit": "In the comparison with measurements, five of nine films with much La or Zr had a calculated κ of 1.6 to 1.8 times the measured one, though two of LaLuO₃ had a third too little. So a rise in κ that comes from adding either may not be real.", "atoms_in_the_cell": {"Al": 10, "Hf": 14, "O": 67, "Zr": 12}, "density_g_per_cm3": 6.549, "youngs_modulus_gpa": 126.467, "mean_coordination": 5.75, "mean_bond_length_angstrom": 2.04, "formation_energy_ev_per_atom": -3.564, "bulk_modulus_gpa": 111.154, "shear_modulus_gpa": 48.256, "failures": [], "structure_from_the_learned_potential": {"cubic_cell_side_angstrom": 10.75, "positions_angstrom": {"Al": [[6.565, 9.787, 0.37], [1.612, 4.736, 3.134], [0.65, 0.425, 5.944], [0.354, 3.247, 5.027], [8.958, 3.665, 7.112], [8.679, 8.429, 1.031], [10.625, 5.71, 8.534], [6.739, 5.76, 4.428], [9.611, 3.212, 2.498], [2.368, 5.351, 0.019]], "Hf": [[9.939, 2.214, 10.361], [9.639, 9.423, 8.814], [7.271, 1.716, 8.616], [9.378, 7.695, 5.278], [1.864, 5.786, 6.34], [2.156, 2.974, 7.959], [4.36, 7.094, 3.275], [10.605, 6.456, 0.658], [3.646, 10.192, 2.405], [7.581, 2.605, 4.476], [2.406, 2.47, 0.521], [7.113, 9.847, 6.582], [4.396, 0.093, 9.333], [0.893, 10.136, 0.404]], "O": [[3.011, 7.425, 6.331], [3.571, 9.325, 8.075], [2.622, 6.279, 3.353], [2.949, 10.104, 0.082], [3.367, 4.465, 6.971], [4.041, 0.391, 4.166], [4.192, 1.78, 10.494], [0.373, 6.146, 2.551], [7.808, 2.267, 10.599], [5.733, 0.469, 7.611], [6.107, 2.356, 2.919], [0.719, 1.38, 0.962], [5.698, 3.221, 8.695], [7.893, 9.012, 4.908], [7.445, 0.682, 5.044], [0.71, 7.628, 5.322], [8.284, 6.146, 5.057], [10.413, 8.546, 0.869], [1.591, 9.721, 2.279], [3.076, 4.046, 9.69], [6.045, 5.679, 7.622], [8.989, 5.284, 7.804], [1.832, 7.105, 0.378], [9.409, 3.212, 5.47], [3.196, 1.228, 7.968], [8.913, 8.224, 7.224], [8.622, 6.702, 1.335], [6.171, 4.138, 4.861], [5.778, 3.968, 0.708], [0.409, 3.234, 3.259], [5.276, 9.073, 10.106], [2.06, 4.241, 1.384], [6.914, 5.891, 10.197], [0.702, 4.401, 7.491], [6.549, 8.291, 7.846], [7.33, 2.903, 6.771], [9.235, 2.588, 8.483], [5.239, 9.319, 5.928], [4.458, 8.326, 1.684], [1.177, 2.128, 6.158], [10.363, 0.313, 4.593], [3.299, 1.59, 2.115], [1.092, 2.384, 9.523], [4.112, 6.75, 8.88], [0.019, 10.114, 7.204], [0.892, 4.922, 4.902], [8.758, 1.705, 2.933], [7.803, 9.7, 1.802], [6.359, 0.494, 10.04], [8.27, 0.035, 7.986], [9.92, 8.6, 3.492], [6.219, 6.076, 2.743], [9.673, 7.037, 9.477], [0.653, 5.189, 10.046], [4.059, 5.969, 0.477], [3.249, 8.664, 3.814], [7.934, 8.772, 10.179], [5.469, 10.74, 1.545], [9.628, 3.861, 0.865], [3.019, 3.841, 3.882], [4.591, 2.2, 5.823], [9.861, 0.167, 10.211], [8.21, 4.182, 3.069], [5.356, 6.71, 5.075], [0.922, 9.183, 9.302], [2.15, 10.245, 5.915], [0.928, 6.898, 7.755]], "Zr": [[5.096, 5.004, 9.687], [5.966, 1.908, 0.87], [5.393, 3.832, 6.751], [1.221, 7.964, 3.371], [3.697, 7.921, 10.542], [8.773, 10.453, 3.65], [7.366, 5.085, 1.416], [4.251, 2.415, 3.778], [4.047, 0.188, 6.209], [1.707, 8.808, 7.376], [4.878, 7.488, 7.019], [7.76, 6.841, 8.619]]}}, "structure_relaxed_by_dft": {"cubic_cell_side_angstrom": 10.776, "positions_angstrom": {"Al": [[6.584, 9.807, 0.35], [1.603, 4.763, 3.147], [0.644, 0.437, 5.932], [0.35, 3.245, 5.013], [8.991, 3.64, 7.114], [8.716, 8.444, 0.981], [10.659, 5.69, 8.568], [6.752, 5.803, 4.473], [9.607, 3.243, 2.483], [2.389, 5.348, 0.017]], "Hf": [[9.973, 2.217, 10.383], [9.638, 9.515, 8.782], [7.279, 1.733, 8.64], [9.428, 7.718, 5.339], [1.868, 5.791, 6.354], [2.16, 2.988, 7.973], [4.361, 7.164, 3.402], [10.635, 6.426, 0.652], [3.644, 10.226, 2.41], [7.589, 2.624, 4.465], [2.408, 2.482, 0.52], [7.052, 9.959, 6.547], [4.389, 0.093, 9.36], [0.893, 10.135, 0.374]], "O": [[3.034, 7.423, 6.367], [3.579, 9.367, 8.05], [2.647, 6.297, 3.425], [2.954, 10.103, 0.057], [3.378, 4.465, 6.999], [4.014, 0.399, 4.173], [4.202, 1.776, 10.529], [0.403, 6.174, 2.571], [7.845, 2.232, 10.622], [5.721, 0.497, 7.627], [6.09, 2.371, 2.929], [0.737, 1.367, 0.946], [5.724, 3.217, 8.711], [7.986, 9.068, 4.991], [7.429, 0.691, 5.008], [0.738, 7.638, 5.366], [8.306, 6.19, 5.078], [10.447, 8.545, 0.851], [1.613, 9.714, 2.239], [3.105, 4.038, 9.719], [6.039, 5.688, 7.677], [9.015, 5.254, 7.817], [1.842, 7.105, 0.367], [9.427, 3.207, 5.462], [3.186, 1.231, 7.998], [9.088, 8.119, 7.32], [8.654, 6.733, 1.363], [6.212, 4.172, 4.892], [5.834, 3.971, 0.689], [0.38, 3.268, 3.244], [5.284, 9.09, 10.117], [2.079, 4.253, 1.399], [6.91, 5.953, 10.238], [0.703, 4.395, 7.506], [6.657, 8.311, 7.762], [7.35, 2.891, 6.78], [9.255, 2.575, 8.502], [5.216, 9.372, 5.919], [4.479, 8.336, 1.743], [1.182, 2.135, 6.161], [10.385, 0.385, 4.574], [3.299, 1.582, 2.108], [1.101, 2.401, 9.548], [4.134, 6.792, 8.934], [10.769, 10.157, 7.175], [0.877, 4.926, 4.92], [8.76, 1.722, 2.911], [7.835, 9.706, 1.778], [6.361, 0.495, 10.053], [8.259, 0.043, 7.962], [9.982, 8.649, 3.545], [6.207, 6.139, 2.797], [9.672, 6.905, 9.575], [0.701, 5.172, 10.067], [4.076, 5.95, 0.481], [3.227, 8.724, 3.851], [7.972, 8.8, 10.159], [5.476, 10.757, 1.536], [9.663, 3.888, 0.848], [2.978, 3.829, 3.904], [4.595, 2.214, 5.83], [9.888, 0.168, 10.237], [8.198, 4.2, 3.053], [5.389, 6.743, 5.162], [0.888, 9.215, 9.282], [2.13, 10.266, 5.92], [0.955, 6.882, 7.799]], "Zr": [[5.124, 5.01, 9.711], [5.99, 1.913, 0.875], [5.411, 3.845, 6.769], [1.219, 7.989, 3.385], [3.734, 7.913, 10.641], [8.805, 10.485, 3.651], [7.344, 5.172, 1.445], [4.227, 2.417, 3.786], [4.01, 0.208, 6.228], [1.691, 8.811, 7.379], [4.888, 7.544, 7.1], [7.813, 6.827, 8.619]]}}, "run_times": ["melt and quench on the learned potential PET-MAD-S 1.6 (with VASP's single points, to correct its pressure), 6 runs (98 to 103 atoms): 7,278 to 8,952 s each on 4 vCPUs (AMD EPYC).", "r²SCAN+rVV10 relaxation in VASP, 6 runs (98 to 103 atoms): 298 to 648 s each on 16 vCPUs (AMD EPYC, Intel Xeon).", "r²SCAN response to a field in VASP, 4 runs (98 to 101 atoms): 1,579 to 8,934 s each on 16 vCPUs (AMD EPYC).", "r²SCAN+rVV10 force constants in VASP, 4 runs (98 to 101 atoms): 487 to 763 s each on 16 vCPUs (AMD EPYC).", "r²SCAN+rVV10 elastic constants in VASP, 5 runs (98 to 103 atoms): 672 to 2,338 s each on 16 vCPUs (AMD EPYC, Intel Xeon).", "HSE06 levels in VASP, 4 runs (98 to 101 atoms): 197 to 285 s each on 16 vCPUs (AMD EPYC).", "r²SCAN optical spectrum in VASP, 4 runs (98 to 101 atoms): 592 to 653 s each on 16 vCPUs (AMD EPYC, Intel Xeon).", "r²SCAN+rVV10 elastic constants in VASP, with no result: 1,255 s on 16 vCPUs (AMD EPYC)."]}